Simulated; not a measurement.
{"formula": "Y2Ag3Sn", "space_group": "Fmmm", "property": "orbital make-up of the electronic states", "method": {"name": "r²SCAN, with Löwdin's projections of the states", "program": "our DFT code", "known_error": "In our tests on 61 crystals, our DFT code and VASP agreed within 0.05 eV on a centre and 1 point on a share nine times in ten, but another choice of orbitals often changes a share by 10 to 60% of itself, and typically moves a centre by 0.1 eV, or by 0.3 for an early metal's d and 0.7 for a metal's p."}, "notes": ["Our DFT code projects the states on free atoms' orbitals, made orthogonal by Löwdin's method, and our own script averages over energy, so counts and shares are approximate.", "A shell's centre is the mean energy of the middle 80% of its filled states, over all its element's atoms, and its marks are the means around their 10% and 90% points. Its count includes its share of the bonds, so a formally empty shell has one too.", "Energies are from the Fermi level, and states are counted down to −12 eV, or −17 for Y 4d, Sn 5s and Sn 5p. A shell may have gaps between its marks, so its centre is a mean and needn't be a level. Weight in a distant band can pull a mark far out, and the centre too.", "Densities of states are of both spins, and are converged to about 5%, except beside narrow peaks and in dips. Those at the Fermi level are averaged over about 0.1 eV, so beside a steep edge they take in its tail.", "The rest of the states lies in shells that aren't named, such as most elements' outer s, or in no orbital, as between the atoms. Most metals' empty p shells aren't projected on, so their neighbours' counts and shares take in part of that weight.", "The d shell of Y is wide enough to take in part of the neighbours' states, so its weight in the filled states and at the Fermi level can be too high.", "These states are calculated without spin–orbit coupling, which would split Sn 5p."], "values": {"filled_shells": {"Y 4d": {"electrons_per_atom": 2.1, "centre_eV": -2.07, "lower_mark_eV": -5.8, "upper_mark_eV": -0.2}, "Ag 4d": {"electrons_per_atom": 9.8, "centre_eV": -5.0, "lower_mark_eV": -5.8, "upper_mark_eV": -4.0}, "Sn 5s": {"electrons_per_atom": 1.4, "centre_eV": -7.67, "lower_mark_eV": -8.6, "upper_mark_eV": -3.1}, "Sn 5p": {"electrons_per_atom": 3.4, "centre_eV": -2.38, "lower_mark_eV": -5.3, "upper_mark_eV": -0.5}}, "states_at_the_fermi_level_per_eV_per_atom": 0.57, "mean_states_per_eV_per_atom_in_ranges_from_the_fermi_level": {"−1.5 to 0 eV": 0.53, "−0.3 to 0 eV": 0.6, "0 to 0.3 eV": 0.55, "0 to 1.5 eV": 0.54}, "shares_at_the_fermi_level_percent": {"Y 4d": 55, "Sn 5p": 15, "Ag 4d": 4, "Sn 5s": 1, "the rest": 25}, "states_at_the_fermi_level_per_eV_per_atom_of_its_element": {"Y 4d": 0.93, "Ag 4d": 0.051, "Sn 5s": 0.021, "Sn 5p": 0.51}}, "structure": {"cell": {"a": 7.058, "b": 9.466, "c": 16.454}, "sites": [["Y", "8f", 0.25, 0.25, 0.25], ["Y", "8g", 0.2407, 0, 0], ["Ag", "8i", 0, 0, 0.1667], ["Ag", "16m", 0, 0.248, 0.0825], ["Sn", "8i", 0, 0, 0.3353]], "relaxed_in": "r²SCAN", "starting_structure": "a calculated one from the Alexandria database"}, "ground_state": {"method": "r²SCAN", "program": "our DFT code", "energy_above_hull_meV_per_atom": 76, "magnetic_order": "none"}, "notes_on_the_results": {"notes": ["Within 1.5 eV of the Fermi level the density of states, per eV and atom and averaged over about 0.1 eV, is highest (0.69) at −1.15 eV. It stays above half of that from −2.12 to +1.43 eV, which reaches beyond those 1.5 eV. Within 1.5 eV of the Fermi level it is lowest (0.29) at the upper end of that range."]}, "run_times": {"this_property": ["Our DFT code, r²SCAN single point with density of states (12 atoms, 7×7×7 k-mesh, 12×12×12 k-mesh for the density of states): 78 s on 16 vCPUs (Intel Xeon)."]}}